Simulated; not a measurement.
{"formula": "BaYCrO4", "space_group": "Pnma", "property": "band gap", "method": {"name": "HSE06, without phonons or spin–orbit coupling", "program": "dft", "known_error": "In our tests on 44 magnetic insulators of 3d metals, HSE06 missed the measured gap, mostly an edge of absorption, by 0.7 eV on average, and was usually too wide."}, "notes": ["Excitations within a partly filled d shell can absorb light far below this gap.", "Coordinates of k are in the reciprocal axes of the conventional cell.", "The remaining notes are on the crystal's structure and ground state.", "r²SCAN+U can choose the wrong magnetic order, or give one to a crystal that really has none."], "structure": {"cell": {"a": 13.047, "b": 5.681, "c": 10.207}, "sites": [["Ba", "4c", 0.0837, 0.25, 0.1023], ["Ba", "4c", 0.2915, 0.25, 0.8254], ["Y", "4c", 0.0859, 0.25, 0.4856], ["Y", "4c", 0.3566, 0.25, 0.1916], ["Cr", "4c", 0.0347, 0.25, 0.7821], ["Cr", "4c", 0.3105, 0.25, 0.4761], ["O", "4c", 0.2116, 0.25, 0.3245], ["O", "4c", 0.4145, 0.25, 0.6191], ["O", "8d", 0.0043, 0.0106, 0.6423], ["O", "8d", 0.1109, -0.0007, 0.8709], ["O", "8d", 0.2198, 0.0136, 0.5617]], "relaxed_in": "r²SCAN+U (U = 1 eV on Cr)", "starting_structure": "a guess, made by putting other elements into another crystal's structure, and relaxing or resizing it with learned potentials"}, "values": {"band_gap_eV": 3.11, "gap_type": "direct", "valence_top_at": "zone-boundary point k = (0.5, 0, 0)", "conduction_bottom_at": "zone-boundary point k = (0.5, 0, 0)", "least_direct_gap_eV": 3.11, "sizes_of_the_largest_moments_within_atomic_spheres_μB": {"Cr": 2.42}}, "ground_state": {"method": "r²SCAN+U", "program": "dft", "energy_above_hull_meV_per_atom": 0, "band_gap_eV": 1.79, "magnetic_order": "antiferromagnetic"}, "run_times": {"this_property": ["HSE06 single point with band energies (56 atoms, 8 k-points, bands at 4 k-points, spin-polarised): 2.3 min on 32 vCPUs (Intel Xeon)."]}}